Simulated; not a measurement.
{"fragment": "CHCC", "formula": "C3H", "face": "D0₂₃-ZrAl₃(110)", "about": "Part of a network of reactions for the thermal atomic layer deposition of ZrAl3 on itself. The slab was cut from the crystal at rev-vdW-DF2's lattice (a = 4.007, c = 17.296 Å), and is 8.6 Å thick, with its lowest 57% of atoms held and Al outermost. In rev-vdW-DF2 it had the lowest surface energy of 26 endings of 5 low-index faces that aren't polar, each in its smallest cell, at chemical potentials midway between those of the film's equilibria with its two neighbouring solids. In rev-vdW-DF2's tests of this slab with Cl, CO and an adatom, a finer k-mesh than the energies' moved an energy of adsorption by up to 0.03 eV (1.9%), a wider cell (where the site was the same) by 0.01 eV (0.7%), and more held layers by 0.05 eV (3.6%), where the percentages are of those energies' mean size. The film is taken to be this form of the crystal, though it may grow in another, or be amorphous.", "method": "Plane-wave PAW DFT. rev-vdW-DF2 made the structures and vibrations, from starts that learned potentials proposed, and r²SCAN+rVV10, optB88-vdW and RPBE are single points on those structures. optB88-vdW is close kin to rev-vdW-DF2, so their agreement shows little, and RPBE has no dispersion, so it binds large fragments too weakly. A star marks what is adsorbed. Each fragment is alone in its cell on a clean face, where a film that grows is crowded and rough. Energies are electronic, with no zero-point energy unless they say so. The slab is Al66Zr18, with its lowest 48 atoms held, in a cell of 1.47 nm² by 25 Å, with a dipole correction. Its k-mesh is 2×2 shifted for structures and 3×3 shifted for energies, which are extrapolated from a Gaussian smearing of 0.2 eV. Each energy had a search for lower electronic states. rev-vdW-DF2's also tested for a magnet, and the other methods have spin only where it found one. Free molecules and solids were relaxed in rev-vdW-DF2 too, in cells and meshes of their own, and each method has one cutoff for them and the slab. Atoms count as bonded within 1.22 times the sum of their covalent radii plus 0.1 Å, and hollows of different stacking aren't told apart. Wavenumbers are with the slab held still, so by the reduced mass the stretch of a bond to one of its atoms is too low, by up to about half where that atom is much the lighter.", "search": "The learned potential PET-MAD relaxed 112 starts, which were made by docking it at random sites. It then tried 64 changes to the lowest. Another learned potential relaxed 144 more starts. DFT relaxed 2 of the proposed structures.", "known_errors": ["Against 9 binding energies of H, O and small molecules on Ru, Rh and Ir, derived from measurements, the mean absolute error was 0.33 eV (29% of the mean size) in rev-vdW-DF2, 0.49 (43%) in r²SCAN+rVV10, 0.33 (29%) in optB88-vdW and 0.29 (25%) in RPBE. In rev-vdW-DF2, all of them were too strong. RPBE's error is mostly that of NH₃ and two alkanes, which it binds too weakly or not at all. In rev-vdW-DF2, 7 differences between them of over 0.2 eV (0.61 on average) were 25% off, and 100% had the right sign. So rev-vdW-DF2 missed our pass mark (0.2 eV and 25%, with differences under 50% off and 85% right in sign). Trends between faces are barely tested. No measured case had a halogen, a precursor or a large ligand, or was on Mo or a compound.", "A random 75 early fragments were searched again, about three times as hard and from another seed. In rev-vdW-DF2 that found a state over 0.1 eV lower (3% of a mean formation energy) in 6 of them, by at most 0.8 eV. The larger ones among them had had about 50 to 65 starts on PET-MAD, where later ones have 112."], "first_starts_that_became_something_else_on_PET-MAD": {"cyclo[CCCH]*": 1}, "formation_energy_eV": {"reaction": "3 CH4(g) → CHCC* + 5.5 H2(g)", "rev-vdW-DF2": 4.23, "r²SCAN+rVV10": 4.75, "optB88-vdW": 4.12, "RPBE": 5.06, "range": "0.94 eV, 21% of their mean size (0.63 eV without RPBE)", "signs": "agree"}, "in_rev-vdW-DF2": {"bonded": "C to 2 Al and 1 Zr; C to 1 Zr; C to 2 Al", "bonds_to_the_slab_Å": {"C1–Al(s)": [2.05, 2.05], "C1–Zr(s)": [2.5], "C2–Zr(s)": [2.63], "C3–Al(s)": [2.1, 2.1]}, "own_bonds_Å": {"C1–C2": 1.29, "C2–C3": 1.37, "C3–H4": 1.1}, "bader_charge_e": -2.48, "bader_charges_e": {"C1": -1.11, "C2": -0.46, "C3": -0.96, "H4": 0.06}, "work_function_eV": {"clean": 4.21, "with_it": 4.21}, "d_band_centre_of_the_bonded_atoms_when_clean_eV": 1.24, "largest_move_of_a_slab_atom_Å": 0.15, "wavenumbers_cm-1": "235 282 295 335 360 442 546 704 1007 1089 1747 2946", "poses_and_their_eV_above_it_on_the_structures_mesh": [["C to 2 Al and 1 Zr; C to 1 Zr; C to 2 Al", 0.0], ["C to 2 Al and 1 Zr (×2); C to 1 Zr", 0.01]], "structure_Å": "C1 0.00 0.00 0.83; C2 -0.91 0.89 1.07; C3 -1.88 1.85 1.19; H4 -2.20 2.16 2.20; Zr(s) -0.60 0.59 -1.53; Al(s) 1.90 0.15 0.08; Al(s) -0.12 -1.90 0.08; Al(s) -3.31 1.15 -0.19; Al(s) -1.21 3.29 -0.19"}, "run_times": ["a search for a fragment's poses with the learned potential PET-MAD (88 atoms): 423 s on 16 vCPUs (Intel Xeon).", "relaxations with a learned potential, and not DFT (88 atoms): 7 s on one shared H100.", "rev-vdW-DF2 relaxation of a slab, 3 runs (84 to 88 atoms): 34 to 257 s each on 16 vCPUs (AMD EPYC, Intel Xeon).", "rev-vdW-DF2 single point on a slab, with a search for lower electronic states, 4 runs (84 to 88 atoms): 63 to 300 s each on 16 vCPUs (AMD EPYC, Intel Xeon).", "r²SCAN+rVV10 single point on a slab, with a search for lower electronic states, 2 runs (84 to 88 atoms): 99 to 150 s each on 16 vCPUs (AMD EPYC).", "optB88-vdW single point on a slab, with a search for lower electronic states, 2 runs (84 to 88 atoms): 55 to 56 s each on 16 vCPUs (AMD EPYC, Intel Xeon).", "RPBE single point on a slab, with a search for lower electronic states, 2 runs (84 to 88 atoms): 31 to 41 s each on 16 vCPUs (AMD EPYC, Intel Xeon).", "rev-vdW-DF2 force constants of an adsorbate by finite differences in the DFT code (88 atoms): 416 s on 16 vCPUs (Intel Xeon)."]}